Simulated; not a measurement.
{"formula": "PbSnSe2", "space_group": "P4/mmm", "property": "Mössbauer parameters", "of": {"nucleus": "119Sn"}, "method": {"name": "r²SCAN+rVV10", "program": "dft", "known_error": "These runs use's own PAW data, which differ from the ground state's."}, "notes": ["The parameters are for atoms at rest. Velocities are for the γ ray of 23.87 keV. The splitting has the sign of eQVzz, for the excited level's tabulated quadrupole moment Q of −132 mb (Stone, IAEA, INDC(NDS)-0833, 2021).", "The isomer shift is against CaSnO₃ or SnO₂, from the density at the nucleus by a straight line that is fitted to the measured shifts of 27 sites. How well it ranks similar crystals hasn't been tested.", "Spin–orbit coupling is left out, which can move the gradients at and beside Pb and Sn. In our tests it moved some heavy elements' by next to nothing, and Bi's in Bi₂Se₃ by over half."], "caution": "The crystal's structure or ground state is in some doubt; see the notes after the results.", "structure": {"cell": {"a": 4.291, "c": 6.069}, "sites": [["Pb", "1a", 0, 0, 0], ["Sn", "1d", 0.5, 0.5, 0.5], ["Se", "1b", 0, 0, 0.5], ["Se", "1c", 0.5, 0.5, 0]], "relaxed_in": "r²SCAN+rVV10", "starting_structure": "a calculated one from the Open Quantum Materials Database"}, "values": {"sites": {"Sn": {"isomer_shift_mm_per_s": 3.71, "quadrupole_splitting_mm_per_s": 0.0, "Vzz_1e21_V_per_m2": -0.042, "asymmetry": 0, "Vzz_axis": "along c (towards a neighbouring Se)"}}}, "ground_state": {"method": "r²SCAN+rVV10", "program": "dft", "energy_above_hull_meV_per_atom": 28, "magnetic_order": "none"}, "notes_on_the_results": {"notes": ["By Löwdin's projections in the DFT code, Sn's valence shell holds 1.90 s and 1.72 p electrons, of which the p orbital along the axis of Vzz holds 0.58 electrons, and the two across it 0.57 each on average. These counts move charge from anions to cations, so they compare only between sites with like neighbours, and to about 0.03 electron. In our tests an imbalance of under 0.2 electron followed the gradient poorly. In a few test crystals an s electron was worth about +3.6 mm/s of shift, and a p electron −0.4.", "The remaining notes are on the crystal's structure and ground state.", "The ground state's bands, in r²SCAN+rVV10, touch or overlap only slightly, and that functional can close a real gap."]}, "run_times": {"this_property": ["r²SCAN+rVV10 single point with electric field gradients (4 atoms, 8,788 k-points): 65 s on 4 vCPUs (Intel Xeon).", "r²SCAN+rVV10 single point with electric field gradients on a coarser k-mesh as a check (4 atoms, 3,528 k-points): 49 s on 4 vCPUs (Intel Xeon).", "r²SCAN+rVV10 single point (4 atoms, 360 k-points): 14 s on 4 vCPUs (Intel Xeon).", "Together these used 8.5 vCPU-minutes."]}}